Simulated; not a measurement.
{"property": "capture of carriers at a defect's level", "host": "Hf₀.₅Zr₀.₅O₂ in hafnia's polar orthorhombic form, with Hf and Zr in alternate (001) planes", "formula": "HfZrO4", "space_group": "Pc", "defect": "N on a site of O next to a vacancy of O", "symbol": "N_O–v_O", "level": "(-1/-2)", "lies_on": "site 3 of O's 4 kinds (2 Hf and 2 Zr at a mean 2.19 Å in the crystal) and site 4 of O's 4 kinds (2 Hf and 2 Zr at a mean 2.19 Å in the crystal)", "series": ["Capture at the levels of N_O–v_O in Hf₀.₅Zr₀.₅O₂ in hafnia's polar orthorhombic form, with Hf and Zr in alternate (001) planes", "Capture at the (-1/-2) level of N_O in Hf₀.₅Zr₀.₅O₂ in hafnia's polar orthorhombic form, with Hf and Zr in alternate (001) planes, alone and with a neighbouring defect", "Capture at the (-1/-2) level of v_O in Hf₀.₅Zr₀.₅O₂ in hafnia's polar orthorhombic form, with Hf and Zr in alternate (001) planes, alone and with a neighbouring defect"], "method": "Every value is calculated by DFT, and not measured, in our plane-wave PAW DFT code. Each is under its method's name: the screened hybrid HSE06; DD-r²SCAN, which is r²SCAN with a share of 1/ε∞ = 0.205 of unscreened exact exchange; the middle-range hybrid HISS; or plain r²SCAN, whose gap is too narrow. The cell has 144 sites, on r²SCAN's lattice, with one mean-value k-point and smooth cutoffs centred on 510 eV (HSE06 and HISS) and 540 eV (DD-r²SCAN and r²SCAN). Each charge's start came from a search of many sites, shapes and spins in r²SCAN and HSE06, on an earlier build. HSE06 relaxed those starts. To find two states that a downhill path joins, one charge's structure is then given the other charge and relaxed. Each method relaxed both states at those spins, and followed each along the line through the minima, with closed shells kept unpolarised. Lower electronic states were searched for at both minima's structures, and not at the other points. The points take a looser SCF tolerance than the default, which moved a test's energy by under 0.2 meV. Where the carrier leaves its orbital on the defect, the difference of the two curves is extended as a straight line. Levels have Kumagai and Oba's correction (Phys. Rev. B 89, 195205), and count from that method's own band edges. The ions beyond the cell are added, as a second vibration that a point charge displaces, to the relaxation energies, Huang–Rhys factors, light, barriers and cross-sections. Cross-sections follow Alkauskas, Yan and Van de Walle (Phys. Rev. B 90, 075202), on each method's anharmonic curves. All take HSE06's electron–phonon coupling with the bands within 26 meV of the edge, uncorrected for the cell's charge, and a point charge's Sommerfeld factor at HSE06's harmonic mean mass. That analysis is by our own code. There is no spin–orbit coupling, dispersion term, vibrational entropy or narrowing of the gap by vibrations.", "lab_check": {"result": "This kind missed most of the marks that were set before it was compared with measurements. Only its levels passed. The figures are HSE06's, mostly for Si, Ge and GaN, and no gate oxide or silicon nitride was checked.", "levels": "Passed in HSE06 and DD-r²SCAN, and missed in the other two. 55 of 57 were found, and missed by 0.13 eV on average (10% of the gap), and by up to 0.67. DD-r²SCAN's missed by 0.13, HISS's by 0.18 and r²SCAN's by 0.28. Differences within a host missed by 0.14 eV, which is 90% of their mean size, though those over 0.2 eV had the right sign in 93% of pairs. The only three in oxides (Ga₂O₃ and ZnO) were all about 0.4 eV too shallow (34 to 71% of their depth). HSE06's gaps of GaN and AlN are 8% too narrow, and the other hybrids' 5 to 16% too wide. Oxides' gaps may be further off.", "relaxation_energies": "Missed. 20 were too large by 0.17 eV on average (53% of the measured mean), as an offset and not a factor, and the other hybrids' were larger still. In GaN about 0.07 eV of that comes from how the measured ones are defined. Changes within a host were good to 28%, and those over 0.1 eV had the right sign in 96% of pairs. Ten phonon energies were 37% too low, largely as they leave out the ions beyond the cell.", "light": "Missed. All 16 energies were too low, by 0.45 eV on average (17%; DD-r²SCAN's missed by 12% and HISS's by 11%) and by up to 1.3 in ZnO, though changes over 0.2 eV within a host all had the right sign. Ten widths in GaN were within 11% on average, but their order was unreliable.", "cross_sections": "Missed badly. 30 of 44 got a value. The 16 that release under three times their relaxation energy were off by a median factor of 10, and by up to 10⁵. The other 14 were off by a median factor of about 6,000, and by up to 10¹⁰ or more, nearly all too low, as were all 7 at attractive centres.", "barriers": "Missed. The cross-sections' own had a value for only 11, which missed by 0.02 eV on average, or as much as their size. Of the 16 classical barriers on the curves, 8 were under 0.1 eV, and the rest were 0.12 to 2.3 eV. So a high barrier or a small cross-section here doesn't show that the real capture is slow."}, "known_error": "A random sample, of 69 levels of 25 defects, was repeated in HSE06 in a cell about twice as large, at one k-point. In gaps over 2 eV the levels moved by 0.3% of the gap on average, the relaxation energies by 1.5% of their mean and the barriers by 5% of theirs. In narrower gaps those were 1.3%, 7% and 27%, the last mostly in a few cases. Cross-sections typically moved under twofold, but at worst by over 10⁵ (in Ge). By the later, fuller set of those repeats, about one in nine distances between the minima, and one in seven Huang–Rhys factors, moved by 10% or more. Searching 26 crossings in all coordinates changed their barriers by about 20% of their mean, and lowered 5 by over 0.1 eV. In a small cell, VASP's HSE06 repeated 172 sums of the two relaxation energies to 0.3% of their mean in the wider gaps, and to 0.5% in the narrower. In one more it ended in another electronic state, and was 55% higher. A barrier that rests on an extended curve is rough. Searching 61 defects again, with three times the random moves, found a lower state at 7 of their 183 stable charges (4%).", "definitions": "Q is the mass-weighted distance along the straight line from the higher charge's minimum (x = 0) to the lower's (x = 1). A charge's relaxation energy is its energy at the other's structure above its own minimum. Its phonon energy is from the cell's curvature along Q about that minimum, and its Huang–Rhys factor counts the phonons in its relaxation. A barrier on the curves is the least classical energy at which the two states meet, with the carrier at its band's edge. Tunnelling or a crossing off the line can make a real activation energy far lower, and a repulsive centre's field adds to it. Marcus's is (released − λ)²/4λ, for the mean relaxation energy λ, where the two are within twofold. A capture is inverted if it releases more than the final charge's relaxation energy. Light's energies are vertical ones, between the level and that band's edge. They're given where they lie in the gap and both charges keep the carrier on the defect, and don't show that it glows. A width is at half height, for a Gaussian. It takes one vibration along the line for all those in the cell, and so is narrower than they would give wherever soft and stiff ones both take part. A cross-section is for direct capture by many phonons alone, into one final structure, and is the coefficient over √(3kT/m), with the density-of-states mass. It leaves out capture through excited or hydrogen-like states, other vibrations, Auger capture and light, so a real one can be far larger. The carrier is taken to be in its band, though many oxides trap holes by themselves. A host's atom between the sites, with an empty site beside it, has sometimes just swung aside by about 1 Å, with its bonds whole. A small v is a vacancy.", "notes_with_values_in_HSE06_unless_they_name_another_method": ["In this host HSE06 traps a hole with no defect, about 0.35 eV from its band's edge. So a defect binds one only by as much as its level is deeper than that.", "Some of these results are doubtful; see the notes after them."], "band_gap_eV": {"HSE06": 5.62, "DD-r²SCAN": 6.33, "HISS": 6.49, "r²SCAN": 4.47}, "level_above_valence_band_eV": {"HSE06": 5.33, "DD-r²SCAN": 5.71, "HISS": 6.06, "r²SCAN": 4.46}, "distance_between_the_minima_u½Å": {"HSE06": 2.08, "DD-r²SCAN": 2.1, "HISS": 2.06, "r²SCAN": 1.96}, "longest_move_of_an_atom_Å": {"HSE06": 0.16, "DD-r²SCAN": 0.16, "HISS": 0.15, "r²SCAN": 0.15}, "part_of_each_relaxation_energy_from_ions_beyond_the_cell_eV": 0.29, "states": [{"charge": -1, "net_spin_μB": 0, "structure_in_HSE06": "One N lies on a 4-fold site of O, with 2 Hf at 2.08 to 2.13 Å, 2 Zr at 2.10 to 2.22 Å and 3 O at 2.59 to 2.69 Å. A 4-fold site of O is empty, 2.45 Å from the N.", "relaxation_energy_eV": {"HSE06": 0.76, "DD-r²SCAN": 0.79, "HISS": 0.82, "r²SCAN": 0.68}, "phonon_energy_meV": {"HSE06": 30, "DD-r²SCAN": 31, "HISS": 32, "r²SCAN": 29}, "Huang_Rhys_factor": {"HSE06": 19.0, "DD-r²SCAN": 20.0, "HISS": 20.0, "r²SCAN": 17.0}}, {"charge": -2, "net_spin_μB": 1, "structure_in_HSE06": "One N lies on a 4-fold site of O, with 2 Hf at 2.08 to 2.13 Å, 2 Zr at 2.09 to 2.20 Å and 3 O at 2.64 to 2.69 Å. A 4-fold site of O is empty, 2.48 Å from the N.", "relaxation_is_a_rough_one_from_an_extended_curve_in": "HSE06 and r²SCAN", "relaxation_energy_eV": {"HSE06": 0.65, "DD-r²SCAN": 0.69, "HISS": 0.72, "r²SCAN": 0.57}, "phonon_energy_meV": {"HSE06": 28, "DD-r²SCAN": 29, "HISS": 30, "r²SCAN": 25}, "Huang_Rhys_factor": {"HSE06": 17.0, "DD-r²SCAN": 17.0, "HISS": 18.0, "r²SCAN": 15.0}}], "electron_capture": {"reaction": "N_O–v_O(-1) + e⁻ → N_O–v_O(-2)", "centre": "repulsive", "energy_released_eV": {"HSE06": 0.29, "DD-r²SCAN": 0.62, "HISS": 0.43, "r²SCAN": 0.01}, "barrier_rests_on_an_extended_curve_in": "r²SCAN", "barrier_on_the_curves_eV": {"HSE06": 0.05, "DD-r²SCAN": 0.0, "HISS": 0.03}, "Marcus's_barrier_eV": {"HSE06": 0.06, "DD-r²SCAN": 0.0, "HISS": 0.04, "r²SCAN": 0.15}, "absorbed_light_that_frees_the_carrier_eV": {"HSE06": 1.05, "DD-r²SCAN": 1.42, "HISS": 1.26, "r²SCAN": 0.68}, "direct_multiphonon_cross_section_at_300_K_cm²": {"HSE06": 1.7e-17, "DD-r²SCAN": 1.3e-16, "HISS": 3.8e-17, "r²SCAN": 3.2e-19}, "its_range_among_the_hybrids_in_decades": 0.9, "in_HSE06": {"coupling_eV_per_u½Å": 0.024, "coupling_taken_at": "N_O–v_O(-2)", "Sommerfeld_factor_at_300_K": 0.015, "coefficient_at_300_K_cm³_per_s": 1.5e-10, "cross_section_cm²": {"150 K": 3.9e-18, "450 K": 3.6e-17}, "its_activation_energy_near_300_K_eV": 0.05}}, "hole_capture": {"reaction": "N_O–v_O(-2) + h⁺ → N_O–v_O(-1)", "centre": "attractive", "energy_released_eV": {"HSE06": 5.33, "DD-r²SCAN": 5.71, "HISS": 6.06, "r²SCAN": 4.46}, "barrier_on_the_curves_eV": {"HSE06": "over 2.5", "DD-r²SCAN": "over 2.5", "HISS": "over 2.5", "r²SCAN": "over 2.5"}, "Marcus's_barrier_eV": {"HSE06": "over 2.5", "DD-r²SCAN": "over 2.5", "HISS": "over 2.5", "r²SCAN": "over 2.5"}, "emitted_light_eV": {"HSE06": 4.57, "DD-r²SCAN": 4.91, "HISS": 5.24, "r²SCAN": 3.78}, "its_width_at_0_K_eV": {"HSE06": 0.47, "DD-r²SCAN": 0.47, "HISS": 0.48, "r²SCAN": 0.45}, "doubts_on_the_cross_section": "In HSE06 the capture releases over three times its relaxation energy, where one vibration gives far too little, and other routes usually take over. An attractive centre often captures much faster through its hydrogen-like states.", "direct_multiphonon_cross_section_at_300_K_cm²": {"HSE06": "under 1e-24", "DD-r²SCAN": "under 1e-24", "HISS": "under 1e-24", "r²SCAN": "under 1e-24"}, "in_HSE06": {"coupling_eV_per_u½Å": 0.015, "coupling_taken_at": "N_O–v_O(-2)", "Sommerfeld_factor_at_300_K": 18.0}}, "agreement_between_methods": {"the_level_lies": {"in the gap's upper half": "HSE06, DD-r²SCAN, HISS and r²SCAN"}, "the_lower_barrier_on_the_curves_is": {"the electron's": "HSE06, DD-r²SCAN, HISS and r²SCAN"}, "the_electron's_capture_is": {"not inverted": "HSE06, DD-r²SCAN, HISS and r²SCAN"}, "the_hole's_capture_is": {"inverted": "HSE06, DD-r²SCAN, HISS and r²SCAN"}, "range_of_λ_among_the_hybrids_as_percent_of_its_mean": 9}, "atoms_in_HSE06": {"orbital_that_takes_the_carrier": "By Löwdin's projections at x = 0.5 and one k-point, which can make like atoms differ, it has 34% on Zr2 (mostly d), 14% on Hf1 (mostly d), 12% on Zr4 (mostly d) and 10% on Hf2 (mostly d), and 6% on the half of the atoms that is furthest from the defect.", "bonds_and_near_distances_that_change_most_Å_from_-1_to_-2": ["O3–Zr5 3.138 → 2.959", "Hf1–Zr2 3.382 → 3.238", "Hf2–Zr2 3.430 → 3.309", "O8–Hf1 2.301 → 2.408", "Hf2–Hf1 3.441 → 3.337", "Zr2–O12 2.214 → 2.286", "Zr2–O10 2.044 → 2.102", "Zr2–O9 2.142 → 2.193", "O11–Hf1 2.083 → 2.126"], "shortest_distances_between_a_vacancy's_neighbours_Å": ["Hf–Zr 3.38 → 3.24 (3.42 in the perfect crystal)", "Hf–Zr 3.43 → 3.31 (3.48 in the perfect crystal)", "Hf–Hf 3.44 → 3.34 (3.53 in the perfect crystal)", "Zr–Hf 3.50 → 3.44 (3.48 in the perfect crystal)", "Zr–Zr 3.57 → 3.49 (3.54 in the perfect crystal)", "Zr–Hf 3.91 → 3.87 (3.91 in the perfect crystal)"], "columns": "atom | place at x = 0, in Å from the defect's middle | move to x = 1, in Å | moments at x = 0 and 1, in μB | Bader charges likewise", "nearest_atoms": ["N1 | -0.09 0.00 -1.22 | 0.00 0.01 -0.03 | 0.00 0.01 | -1.79 -1.79", "Hf1 | -1.13 1.36 -0.04 | 0.07 -0.01 0.04 | 0.00 0.16 | 2.54 2.41", "Hf2 | 1.44 -0.94 -0.06 | -0.02 0.05 0.03 | 0.00 0.10 | 2.49 2.43", "Zr1 | -1.44 -0.95 -2.52 | 0.00 0.01 0.00 | 0.00 0.01 | 2.69 2.68", "Zr2 | 1.15 1.37 2.46 | -0.04 -0.06 -0.04 | 0.00 0.32 | 2.07 1.86", "Zr3 | 1.11 1.33 -2.52 | -0.01 0.00 -0.02 | 0.00 0.01 | 2.70 2.69", "Zr4 | -1.51 -1.01 2.52 | 0.00 0.02 -0.02 | 0.00 0.12 | 2.58 2.44", "O1 | -0.11 0.01 3.71 | 0.00 -0.01 0.03 | 0.00 0.01 | -1.41 -1.42", "O2 | -0.62 2.35 1.79 | -0.02 0.01 0.02 | 0.00 0.02 | -1.39 -1.39", "O3 | 0.56 2.47 -0.79 | -0.04 0.09 -0.12 | 0.00 0.03 | -1.38 -1.39", "O4 | -2.49 0.34 1.23 | -0.04 0.02 -0.01 | 0.00 0.01 | -1.41 -1.41", "O5 | 2.70 0.38 1.22 | 0.04 -0.05 0.01 | 0.00 0.02 | -1.40 -1.40", "O6 | 0.10 0.02 -3.87 | -0.01 0.00 -0.02 | 0.00 0.00 | -1.39 -1.39", "O7 | 2.57 0.41 -1.31 | 0.00 0.03 0.00 | 0.00 0.00 | -1.39 -1.39", "O8 | -2.78 0.36 -1.29 | -0.01 -0.03 -0.02 | 0.00 0.00 | -1.38 -1.38", "O9 | 2.52 0.37 3.78 | 0.02 -0.01 0.00 | 0.00 0.01 | -1.39 -1.40", "O10 | 2.00 3.09 1.76 | 0.01 0.00 -0.02 | 0.00 0.01 | -1.37 -1.38", "O11 | -2.07 3.06 -0.78 | 0.00 -0.01 0.02 | 0.00 0.00 | -1.38 -1.38", "O12 | 0.56 2.38 4.34 | -0.02 0.02 0.01 | 0.00 0.01 | -1.38 -1.38", "Zr5 | -1.49 4.05 -2.56 | 0.02 -0.03 0.03 | 0.00 0.01 | 2.73 2.73", "Zr6 | -1.49 4.05 2.50 | 0.00 0.01 0.01 | 0.00 0.02 | 2.73 2.72"]}, "curves_in_HSE06": {"columns": "x | Q in u½Å | the cell's energy in eV above its own minimum, of N_O–v_O(-1) | of N_O–v_O(-2). Brackets mark a point that the curve leaves out, as one charge's electrons are changing their state there or before it, and a dash one that wasn't obtained.", "points": ["-2.37 | -4.93 | 2.587 | –", "-1.73 | -3.60 | 1.396 | –", "-1.13 | -2.35 | 0.599 | –", "-0.55 | -1.13 | 0.139 | (0.552)", "0.00 | 0.00 | 0.000 | (0.346)", "0.25 | 0.52 | 0.029 | 0.208", "0.50 | 1.04 | 0.118 | 0.096", "0.75 | 1.56 | 0.265 | 0.025", "1.00 | 2.08 | 0.472 | 0.000", "1.60 | 3.33 | 1.216 | 0.151", "2.19 | 4.55 | 2.287 | 0.611", "2.78 | 5.78 | 3.710 | 1.409", "3.40 | 7.06 | 5.557 | 2.608"]}, "host_crystal": {"primitive_cell_Å": ["0.0000 5.0511 0.0000", "-0.0077 0.0000 5.0781", "5.2654 0.0000 -0.0080"], "supercell_matrix": [[-2, 1, -1], [1, -2, -1], [-1, -2, 1]], "nearest_image_Å": 12.5, "means_over_directions_in_r²SCAN": {"optical_permittivity": 4.88, "static_permittivity": 23.6, "mean_longitudinal_optical_phonon_meV": 83}, "masses_of_one_band_and_valley_in_HSE06": {"electron": {"density_of_states": 1.8, "harmonic_mean": 1.8}, "hole": {"density_of_states": 2.5, "harmonic_mean": 1.7}}}, "notes_on_the_results": {"notes_with_values_in_HSE06_unless_they_name_another_method": ["In the search for starts this pair at -2 lay above its separated parts at every Fermi level, so there it isn't bound, and would last only while they can't move."]}, "run_times": ["HSE06 relaxation and search for lower electronic states in our DFT code, 3 runs (143 atoms): 31 to 38 s each on one H100.", "HSE06 in our DFT code: both charges' relaxations, the points of both curves, and the searches for lower electronic states (143 atoms): 208 s on one H100.", "HSE06 relaxation of the perfect supercell, and band edges in the primitive cell, in our DFT code (144 atoms): 24 s on one H200.", "HSE06 electron–phonon couplings with the band edges in our DFT code (143 atoms): 137 s on one H100.", "DD-r²SCAN in our DFT code: both charges' relaxations, the points of both curves, and the searches for lower electronic states (143 atoms): 259 s on one H100.", "DD-r²SCAN relaxation of the perfect supercell, and band edges in the primitive cell, in our DFT code (144 atoms): 24 s on one H200.", "HISS in our DFT code: both charges' relaxations, the points of both curves, and the searches for lower electronic states (143 atoms): 301 s on one H100.", "HISS relaxation of the perfect supercell, and band edges in the primitive cell, in our DFT code (144 atoms): 34 s on one H200.", "r²SCAN in our DFT code: both charges' relaxations, the points of both curves, and the searches for lower electronic states (143 atoms): 1,272 s on 32 vCPUs (AMD EPYC 9755).", "r²SCAN relaxation of the perfect supercell, and band edges in the primitive cell, in our DFT code (144 atoms): 17 s on 32 vCPUs (AMD EPYC)."]}